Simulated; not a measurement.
{"material": "amorphous SiO₂/largely crystalline HfO₂ with an oxide layer of 75% Ta and 25% Sc", "family": "dipole layers between amorphous silica and largely crystalline hafnia", "design": {"dopant": "Sc", "codopant": "Ta", "share": 75}, "added_cations_1e14_per_cm2": {"Sc": 1.81, "Ta": 5.44}, "method": "Learned potentials made this structure. NEP89 quenched the two films, and PET-MAD relaxed them, and then, with every mass set to 25 u, melted the middle of the stack at 5000 K, held it at 3200 K for 4.5 ps, cooled it to 1400 K in 9 ps and then to 100 K, and relaxed it. r²SCAN at 500 eV (PAW, Γ point, dipole correction) then relaxed it for up to 12 steps, towards 0.12 eV/Å. Atoms tagged 0 stayed where the potentials put them, and those tagged 2 moved as one body. The undoped stacks' and crystalline oxides' values were calculated beforehand in the DFT code, with the same PAW files. A threshold shift is the vacuum step of a blank, which is the same stack with a layer of HfO₂, less this stack's.", "check_against_measurements": "This method missed its check: for six elements, differences between mean shifts were 0.32 V off, where 0.25 was allowed and predicting no change gives 0.44. That supports a large change's direction, and not its size. The other quantities are unchecked. Measured with Sc alone, in other stacks: −0.05 V for a whole film of its oxide, with fixed charge taken out (Adachi et al., ECS Transactions 11(4), 157, 2007).", "limits": "There is no silicon channel, gate metal or fixed charge, and the layer was put at the interface by hand. The potentials have no explicit long-range electrostatics. PET-MAD's energies favour large dipoles more than r²SCAN's do, so it probably exaggerates differences between layers. The slab's free faces can set its gap. The melt's height is fixed by an assumed volume for each oxide, which the added thickness mostly repeats.", "note": "This is one small glass. Its step scatters from glass to glass by 0.6 to 1.2 V, depending on the layer, so only the mean of many is a prediction. A state's shares are as the DFT code divides it among the atoms, and another division would give other shares.", "zero_of_the_shifts": "The blank only adds HfO₂ to HfO₂, which should shift nothing, yet its vacuum step lies 0.26 ± 0.05 V from that of the stack with no layer, for an unknown cause. So the zero of these shifts is unsure by about that much, and those from the blank were mostly more negative than the measured ones. This layer's mean shift is negative from the blank and positive from the stack with no layer, so the calculation doesn't show which way it moves a threshold.", "threshold_shift_of_all_cells_V": {"mean": -0.075, "standard_error": 0.071, "cells": 124, "mean_from_the_stack_with_no_layer": 0.193}, "r2SCAN": {"vacuum_step_hafnia_less_silica_eV": -1.792, "slab_gap_eV": 4.148, "highest_filled_state_shares": {"O": 0.96, "Si": 0.02, "Hf": 0.0, "Ta": 0.01, "Sc": 0.01}, "lowest_empty_state_shares": {"O": 0.35, "Si": 0.0, "Hf": 0.09, "Ta": 0.55, "Sc": 0.01}, "threshold_shift_V": -0.594, "largest_force_left_eV_per_angstrom": 1.025, "dopants": {"Sc": {"effective_coordination_number": 4.6, "oxygen_bond_angstrom": 2.053, "share_of_its_oxygens_on_Si": 0.18, "share_of_its_oxygens_on_Hf": 0.64}, "Ta": {"effective_coordination_number": 4.42, "oxygen_bond_angstrom": 1.898, "share_of_its_oxygens_on_Si": 0.22, "share_of_its_oxygens_on_Hf": 0.43}}, "Si_O_Si_bridges": 44, "oxygens_on_one_Si": 8, "O_O_bonds": 0}, "structure_from_the_learned_potentials": {"cell_angstrom": [10.5, 10.5, 30.0], "elements": "O Si Si Si O O O Si O O O Si Si O Si O Si Si Si O Si O O Si O O O Si Si O O O O O Si O O Si O O Si O O O O Si O O Si O O O O Si O Si O O O Si Si O O Si O O O O O O O O Hf O O Hf O O O O Hf O O Hf Hf O Hf O O O Hf O Hf O O O O O Hf O Hf O O O Hf O O Hf O O Hf Hf O O Hf O O O O Hf Hf O O O O Hf O Hf O O Hf O O O Hf O O O Hf O Hf O O Hf O O O Ta Ta O O O Ta O Sc Ta Ta O O Sc O O O O Ta O O O O O", "tags": "11100011111001000110111001011001110001011000001100101011000001110010000121212211121221122211111221212111221211112122221122111122221211222222112111111111111111111111111111", "positions_angstrom": [[3.822, 3.574, 12.98], [4.377, 4.326, 11.593], [6.443, 7.336, 9.441], [1.159, 3.825, 6.267], [6.919, 7.622, 6.283], [6.469, 1.469, 6.505], [10.211, 4.272, 10.249], [9.201, 3.652, 11.381], [10.142, 0.584, 13.475], [8.326, 4.774, 12.161], [6.178, 9.473, 13.299], [8.874, 3.632, 6.593], [10.361, 4.846, 8.768], [5.694, 1.533, 13.21], [3.841, 4.795, 6.071], [1.033, 4.197, 7.854], [7.846, 0.888, 7.182], [8.162, 1.152, 10.258], [5.936, 0.225, 12.289], [4.77, 3.497, 5.672], [7.885, 6.268, 11.856], [9.72, 0.803, 10.314], [3.066, 8.284, 10.816], [8.081, 8.376, 7.167], [1.217, 0.791, 8.504], [9.332, 7.032, 12.031], [1.856, 8.238, 7.685], [5.773, 7.93, 13.541], [0.475, 10.483, 9.768], [8.982, 2.022, 6.886], [10.392, 9.069, 9.137], [6.816, 6.922, 12.856], [5.542, 8.382, 10.261], [8.402, 1.808, 15.866], [2.26, 1.358, 7.401], [3.602, 4.779, 7.67], [3.718, 9.927, 8.895], [0.858, 10.277, 12.855], [2.317, 4.683, 5.479], [8.118, 2.728, 10.574], [5.407, 3.12, 13.352], [7.567, 8.204, 8.726], [1.594, 2.268, 6.253], [10.159, 4.002, 5.641], [4.715, 6.122, 5.75], [6.066, 3.047, 6.555], [4.112, 5.886, 11.383], [7.234, 0.38, 11.336], [0.318, 7.854, 8.161], [0.245, 6.421, 8.934], [1.241, 10.312, 11.239], [8.157, 9.908, 6.626], [3.252, 0.598, 16.582], [4.162, 3.597, 8.613], [10.05, 3.018, 12.544], [3.256, 7.135, 11.945], [7.372, 3.883, 6.031], [3.384, 2.216, 8.214], [7.768, 0.681, 8.767], [3.17, 9.232, 7.518], [5.41, 7.195, 6.759], [3.947, 3.701, 10.182], [7.217, 6.304, 10.387], [4.213, 9.316, 10.323], [5.585, 6.609, 8.274], [2.811, 0.039, 6.625], [4.611, 10.489, 11.36], [9.612, 7.793, 7.04], [8.996, 4.578, 7.915], [4.389, 8.449, 6.827], [5.712, 3.369, 8.127], [4.221, 7.762, 13.092], [4.226, 0.086, 24.092], [0.66, 8.714, 13.363], [5.698, 0.087, 22.708], [0.442, 1.926, 19.278], [2.933, 8.844, 24.465], [8.218, 7.086, 22.513], [4.206, 8.76, 20.354], [6.873, 0.033, 18.875], [7.256, 3.568, 16.267], [8.221, 3.586, 22.514], [4.135, 0.664, 19.047], [4.226, 3.587, 24.095], [6.81, 5.34, 22.999], [4.67, 8.432, 17.553], [0.46, 5.315, 19.109], [5.693, 7.088, 22.705], [0.127, 1.836, 24.516], [0.126, 8.838, 24.518], [2.844, 10.452, 20.379], [9.533, 5.456, 20.55], [8.314, 3.54, 20.341], [7.165, 1.862, 20.89], [3.277, 5.684, 15.368], [2.972, 0.088, 22.507], [5.374, 8.836, 24.521], [0.671, 9.531, 16.673], [9.478, 3.586, 24.096], [4.666, 5.798, 17.554], [1.559, 5.341, 22.993], [2.061, 1.868, 20.823], [1.756, 3.586, 18.982], [9.778, 3.574, 18.855], [1.563, 1.839, 22.992], [0.442, 7.09, 22.703], [9.45, 8.886, 20.003], [6.813, 1.837, 23.001], [1.73, 8.779, 20.901], [9.714, 1.786, 20.779], [5.743, 8.896, 19.105], [8.384, 7.149, 20.296], [5.698, 3.588, 22.708], [7.014, 5.181, 20.775], [1.562, 8.839, 22.991], [0.447, 0.089, 22.702], [0.124, 5.338, 24.518], [5.371, 5.338, 24.521], [8.959, 4.21, 15.455], [3.15, 3.782, 20.388], [9.476, 7.088, 24.095], [8.224, 0.081, 22.515], [1.686, 7.1, 18.858], [1.344, 0.08, 19.045], [1.775, 5.358, 20.842], [8.296, 0.179, 20.402], [2.97, 3.589, 22.511], [9.481, 0.085, 24.094], [8.184, 5.34, 24.469], [8.187, 1.839, 24.47], [9.19, 5.962, 16.407], [2.93, 5.343, 24.464], [7.883, 9.436, 16.53], [7.187, 3.591, 18.58], [6.811, 8.838, 22.998], [2.966, 7.097, 22.509], [0.445, 3.59, 22.703], [2.934, 1.84, 24.464], [4.223, 7.089, 24.093], [5.374, 1.837, 24.521], [2.958, 7.127, 20.414], [1.113, 2.737, 15.286], [8.184, 8.837, 24.471], [5.936, 5.158, 18.926], [6.738, 7.128, 19.078], [7.067, 8.911, 20.893], [3.348, 3.272, 16.64], [7.832, 0.545, 17.184], [0.171, 6.924, 13.357], [1.814, 6.613, 12.362], [2.148, 0.11, 13.852], [4.579, 3.276, 19.065], [4.326, 7.05, 16.211], [2.937, 8.308, 15.615], [9.903, 2.361, 14.348], [1.824, 4.421, 15.664], [2.145, 9.956, 15.642], [0.654, 5.184, 16.982], [6.038, 1.747, 16.91], [0.413, 8.749, 18.574], [9.544, 7.139, 14.905], [4.279, 5.552, 20.255], [9.285, 0.741, 18.463], [5.776, 7.47, 15.105], [4.284, 1.963, 17.571], [9.576, 6.809, 18.338], [7.306, 5.492, 16.95], [6.008, 3.641, 14.741], [0.83, 5.313, 14.322], [5.911, 3.934, 12.001]]}, "structure_after_r2SCAN": {"cell_angstrom": [10.5, 10.5, 30.0], "elements": "O Si Si Si O O O Si O O O Si Si O Si O Si Si Si O Si O O Si O O O Si Si O O O O O Si O O Si O O Si O O O O Si O O Si O O O O Si O Si O O O Si Si O O Si O O O O O O O O Hf O O Hf O O O O Hf O O Hf Hf O Hf O O O Hf O Hf O O O O O Hf O Hf O O O Hf O O Hf O O Hf Hf O O Hf O O O O Hf Hf O O O O Hf O Hf O O Hf O O O Hf O O O Hf O Hf O O Hf O O O Ta Ta O O O Ta O Sc Ta Ta O O Sc O O O O Ta O O O O O", "tags": "11100011111001000110111001011001110001011000001100101011000001110010000121212211121221122211111221212111221211112122221122111122221211222222112111111111111111111111111111", "positions_angstrom": [[3.942, 3.783, 12.984], [4.482, 4.356, 11.5], [6.452, 7.329, 9.444], [1.159, 3.825, 6.267], [6.919, 7.622, 6.283], [6.469, 1.469, 6.505], [10.251, 4.308, 10.272], [9.18, 3.632, 11.306], [10.81, 0.455, 13.677], [8.363, 4.75, 12.174], [6.226, 9.5, 13.254], [8.874, 3.632, 6.593], [10.361, 4.846, 8.768], [5.594, 1.536, 13.262], [3.841, 4.795, 6.071], [1.033, 4.197, 7.854], [7.846, 0.888, 7.182], [8.173, 1.185, 10.235], [5.935, 0.277, 12.295], [4.77, 3.497, 5.672], [7.981, 6.267, 11.837], [9.703, 0.729, 10.365], [3.166, 8.31, 10.878], [8.081, 8.376, 7.167], [1.217, 0.791, 8.504], [9.481, 6.941, 11.802], [1.856, 8.238, 7.685], [5.919, 7.952, 13.577], [0.47, 10.491, 9.726], [8.982, 2.022, 6.886], [10.392, 9.069, 9.137], [7.05, 6.99, 12.938], [5.591, 8.417, 10.253], [8.613, 1.839, 15.458], [2.26, 1.358, 7.401], [3.602, 4.779, 7.67], [3.718, 9.927, 8.895], [1.284, 10.152, 12.671], [2.317, 4.683, 5.479], [8.152, 2.792, 10.365], [5.498, 3.152, 13.255], [7.567, 8.204, 8.726], [1.594, 2.268, 6.253], [10.159, 4.002, 5.641], [4.715, 6.122, 5.75], [6.066, 3.047, 6.555], [4.465, 5.937, 11.23], [7.248, 0.538, 11.39], [0.318, 7.854, 8.161], [0.245, 6.421, 8.934], [1.416, 10.393, 11.067], [8.157, 9.908, 6.626], [3.356, 0.655, 16.301], [4.162, 3.597, 8.613], [9.921, 2.745, 12.378], [3.512, 7.086, 11.873], [7.372, 3.883, 6.031], [3.384, 2.216, 8.214], [7.768, 0.681, 8.767], [3.17, 9.232, 7.518], [5.41, 7.195, 6.759], [3.85, 3.738, 10.17], [7.22, 6.313, 10.418], [4.264, 9.352, 10.306], [5.585, 6.609, 8.274], [2.811, 0.039, 6.625], [4.668, 10.553, 11.298], [9.612, 7.793, 7.04], [8.996, 4.578, 7.915], [4.389, 8.449, 6.827], [5.712, 3.369, 8.127], [4.406, 7.65, 13.098], [4.62, 0.192, 23.622], [0.945, 8.559, 12.941], [6.092, 0.193, 22.237], [0.784, 2.019, 18.778], [3.327, 8.95, 23.994], [8.612, 7.192, 22.042], [4.636, 8.89, 20.34], [7.286, 0.026, 18.426], [7.538, 3.612, 15.993], [8.616, 3.692, 22.044], [4.658, 0.254, 18.526], [4.62, 3.693, 23.624], [7.204, 5.446, 22.528], [4.534, 7.773, 18.015], [0.827, 5.397, 18.754], [6.087, 7.194, 22.235], [0.521, 1.942, 24.045], [0.52, 8.944, 24.047], [3.24, 10.538, 19.933], [9.927, 5.526, 20.201], [8.663, 3.631, 19.905], [7.534, 1.945, 20.419], [3.337, 5.811, 15.186], [3.367, 0.194, 22.036], [5.768, 8.942, 24.05], [0.787, 9.511, 16.379], [9.872, 3.692, 23.625], [5.074, 5.446, 17.019], [1.954, 5.447, 22.523], [2.428, 1.95, 20.362], [2.069, 3.69, 18.546], [10.059, 3.676, 18.401], [1.957, 1.945, 22.521], [0.836, 7.196, 22.232], [9.823, 8.986, 19.674], [7.207, 1.943, 22.53], [2.117, 8.875, 20.328], [10.093, 1.883, 20.307], [5.974, 9.085, 18.944], [8.773, 7.23, 19.868], [6.092, 3.694, 22.238], [7.424, 5.337, 20.332], [1.956, 8.945, 22.52], [0.841, 0.195, 22.231], [0.519, 5.444, 24.047], [5.765, 5.444, 24.05], [9.28, 4.2, 15.245], [3.494, 3.841, 19.943], [9.87, 7.194, 23.624], [8.618, 0.187, 22.044], [1.949, 7.111, 18.412], [1.745, 0.223, 18.576], [2.21, 5.497, 20.388], [8.697, 0.285, 19.942], [3.365, 3.695, 22.04], [9.875, 0.191, 23.624], [8.578, 5.446, 23.998], [8.581, 1.945, 23.999], [9.536, 5.983, 16.131], [3.325, 5.449, 23.994], [8.2, 9.449, 15.98], [7.411, 3.68, 18.202], [7.206, 8.944, 22.528], [3.36, 7.203, 22.038], [0.84, 3.696, 22.232], [3.328, 1.946, 23.993], [4.617, 7.195, 23.623], [5.769, 1.943, 24.05], [3.438, 7.244, 19.798], [1.363, 2.592, 15.29], [8.578, 8.943, 24.0], [6.416, 5.429, 18.456], [7.123, 7.322, 18.638], [7.403, 9.039, 20.448], [3.754, 3.232, 16.15], [8.16, 0.503, 16.748], [0.414, 6.786, 13.016], [2.122, 6.367, 12.185], [2.72, -0.204, 13.472], [4.749, 2.901, 18.746], [4.39, 6.975, 16.161], [3.147, 8.443, 15.698], [10.194, 2.306, 14.218], [2.059, 4.332, 15.323], [2.251, 10.023, 15.365], [0.97, 5.209, 16.608], [6.357, 1.721, 16.504], [0.82, 8.847, 18.308], [9.948, 7.091, 14.596], [4.672, 5.557, 19.68], [9.643, 0.814, 17.997], [5.868, 7.595, 15.18], [4.586, 1.913, 17.114], [9.875, 6.864, 18.016], [7.647, 5.596, 16.618], [6.277, 3.776, 14.495], [1.018, 5.021, 13.928], [5.967, 3.738, 11.781]]}, "run_times": ["melt and quench of 2 cells with the learned potential PET-MAD, 64 runs (170 atoms): 2,195 to 5,505 s each on 4 vCPUs (AMD EPYC, Intel Xeon).", "r²SCAN relaxation, 126 runs (170 atoms): 146 to 971 s each on 16 vCPUs (AMD EPYC, Intel Xeon).", "HSE06 single point, 4 runs (170 atoms): 446 to 531 s each on 16 vCPUs (AMD EPYC)."]}